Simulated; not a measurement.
{"formula": "Sr3PtO6", "space_group": "R-3", "property": "dielectric response", "method": {"name": "PBEsol+U (U = 2.5 eV on Pt) perturbation theory, at 0 K", "program": "dft", "known_error": "In our tests of PBEsol on magnetic insulators, nearly all with a U, the electronic permittivity was typically 17% above the measured one (17 crystals, whose mean errors ran from 5 to 40%), and the static one typically 15% off, mostly too high, and at worst by about 43% (19, many measured at room temperature), but no tested crystal had a moment on a 4d or 5d metal."}, "notes": ["HSE06, or a U, can also open a gap in a crystal that is really a metal, and an insulator's response then doesn't apply to it.", "The remaining notes are on the crystal's structure and ground state.", "Without a U, r²SCAN can turn an insulating oxide or halide with moments into a metal.", "The magnetic orders were compared without spin–orbit coupling, which is strong on Pt, and can change which is lowest.", "r²SCAN can give a metal moments that are too large, or that the real one lacks, and can choose the wrong order."], "caution": "Some of these results are doubtful; see the notes after them.", "structure": {"cell": {"a": 9.88, "c": 11.34}, "sites": [["Sr", "18f", 0.0409, 0.2696, 0.2014], ["Pt", "3a", 0, 0, 0], ["Pt", "3b", 0, 0, 0.5], ["O", "18f", 0.0266, 0.175, 0.9006], ["O", "18f", 0.0264, 0.1779, 0.405]], "relaxed_in": "r²SCAN", "starting_structure": "a calculated one from the Alexandria database"}, "values": {"static_permittivity": null, "electronic_permittivity": null, "ionic_permittivity": null, "refractive_index": null, "principal_refractive_indices": null, "birefringence": null, "reflectance_below_the_gap": null, "electronic_polarisability_Å3_per_formula_unit": null, "static_permittivity_tensor": null, "electronic_permittivity_tensor": null, "born_charges_e": null, "infrared_active_frequencies_cm-1": null, "permittivity_that_each_adds": null, "other_optical_frequencies_cm-1": null, "highest_polar_longitudinal_frequency_cm-1": null}, "ground_state": {"method": "r²SCAN", "program": "dft", "energy_above_hull_meV_per_atom": 63, "magnetic_order": "ferromagnetic"}, "notes_on_the_results": {"notes": ["No permittivity is given. In r²SCAN the gap is under 0.3 eV, so the crystal was relaxed again in PBEsol+U, with a U of 2.5 eV on Pt. These results are for that crystal, and the structure that is given is the one from which it began. The new cell is 1.7% smaller. In PBEsol+U the crystal has no gap, so it screens a steady field completely.", "The crystal has no gap in r²SCAN, and a separate run found one of 0.52 eV in HSE06. That gap is without spin–orbit coupling, which could narrow or close it.", "The remaining notes are on the crystal's structure and ground state.", "By the formula's charges, its Pt has four 5d electrons, and in an octahedron spin–orbit coupling usually leaves such an ion with no moment (J = 0). So the real crystal may well have no moments on Pt, and no order of them. In our tests K₂OsBr₆ and Ba₂YIrO₆ kept their moments even with the coupling, though both are really non-magnetic (Warzanowski et al., doi:10.1103/PhysRevB.108.125120, 2023; and Hammerath et al., arXiv:1707.06027, 2017)."]}, "run_times": {"this_property": ["PBEsol+U single point, 8 runs (20 atoms, spin-polarised): from 4 s (3×3×3 k-mesh, light settings) to 31 s (32 k-points) on 4 vCPUs, summing to 2.1 min.", "PBEsol+U single point (20 atoms, 275 k-points, spin-polarised): 24 s on 16 vCPUs (Intel Xeon).", "PBEsol+U search for the lowest filling of the orbitals, 2 runs (20 atoms, 3×3×3 k-mesh, spin-polarised, light settings): 5 s to 3.8 min each on 4 vCPUs.", "PBEsol+U relaxation (20 atoms, 128 k-points, spin-polarised, 6 steps): 17 s on 16 vCPUs (AMD EPYC).", "PBEsol+U single point with band energies, 3 runs (20 atoms, 275 k-points, spin-polarised): from 13 s (bands at 24 k-points) to 33 s (bands at 136 k-points) on 16 vCPUs, summing to 71 s.", "Together these used 54 vCPU-minutes."]}}